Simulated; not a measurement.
{"material": "amorphous SiO₂/largely crystalline HfO₂ with an oxide layer of 50% Nb and 50% Zr", "family": "dipole layers between amorphous silica and largely crystalline hafnia", "design": {"dopant": "Nb", "codopant": "Zr", "share": 50}, "added_cations_1e14_per_cm2": {"Nb": 3.63, "Zr": 3.63}, "method": "Learned potentials made this structure. NEP89 quenched the two films, and PET-MAD relaxed them, and then, with every mass set to 25 u, melted the middle of the stack at 5000 K, held it at 3200 K for 4.5 ps, cooled it to 1400 K in 9 ps and then to 100 K, and relaxed it. r²SCAN at 500 eV (PAW, Γ point, dipole correction) then relaxed it for up to 12 steps, towards 0.12 eV/Å. Atoms tagged 0 stayed where the potentials put them, and those tagged 2 moved as one body. The undoped stacks' and crystalline oxides' values were calculated beforehand in the DFT code, with the same PAW files. A threshold shift is the vacuum step of a blank, which is the same stack with a layer of HfO₂, less this stack's.", "check_against_measurements": "This method missed its check: for six elements, differences between mean shifts were 0.32 V off, where 0.25 was allowed and predicting no change gives 0.44. That supports a large change's direction, and not its size. The other quantities are unchecked. No measured shift was compared for Nb. No measured shift was compared for Zr.", "limits": "There is no silicon channel, gate metal or fixed charge, and the layer was put at the interface by hand. The potentials have no explicit long-range electrostatics. PET-MAD's energies favour large dipoles more than r²SCAN's do, so it probably exaggerates differences between layers. The slab's free faces can set its gap. The melt's height is fixed by an assumed volume for each oxide, which the added thickness mostly repeats.", "note": "This is one small glass. Its step scatters from glass to glass by 0.6 to 1.2 V, depending on the layer, so only the mean of many is a prediction. A state's shares are as the DFT code divides it among the atoms, and another division would give other shares.", "zero_of_the_shifts": "The blank only adds HfO₂ to HfO₂, which should shift nothing, yet its vacuum step lies 0.26 ± 0.05 V from that of the stack with no layer, for an unknown cause. So the zero of these shifts is unsure by about that much, and those from the blank were mostly more negative than the measured ones. This layer's mean shift is negative from the blank and positive from the stack with no layer, so the calculation doesn't show which way it moves a threshold.", "threshold_shift_of_all_cells_V": {"mean": -0.132, "standard_error": 0.067, "cells": 126, "mean_from_the_stack_with_no_layer": 0.133}, "r2SCAN": {"vacuum_step_hafnia_less_silica_eV": 0.805, "slab_gap_eV": 1.963, "highest_filled_state_shares": {"O": 0.95, "Si": 0.0, "Hf": 0.04, "Nb": 0.0, "Zr": 0.0}, "lowest_empty_state_shares": {"O": 0.46, "Si": 0.54, "Hf": 0.0, "Nb": 0.0, "Zr": 0.0}, "threshold_shift_V": -2.45, "largest_force_left_eV_per_angstrom": 0.068, "dopants": {"Nb": {"effective_coordination_number": 4.04, "oxygen_bond_angstrom": 1.867, "share_of_its_oxygens_on_Si": 0.2, "share_of_its_oxygens_on_Hf": 0.33}, "Zr": {"effective_coordination_number": 5.27, "oxygen_bond_angstrom": 2.067, "share_of_its_oxygens_on_Si": 0.19, "share_of_its_oxygens_on_Hf": 0.62}}, "Si_O_Si_bridges": 43, "oxygens_on_one_Si": 9, "O_O_bonds": 0}, "structure_from_the_learned_potentials": {"cell_angstrom": [10.5, 10.5, 29.0], "elements": "O Si Si O O Si Si O O Si O O Si O O O O O Si O O O O O O O O O Si O O Si O O O Si Si O O O Si O O O Si O O Si O O Si Si Si O Si O O O O Si O O Si Si Si O Si Si O O O O O O Hf O Hf Hf O O O O Hf Hf O Hf O O O O O O Hf Hf O O Hf Hf O O Hf O O Hf Hf O O O O Hf Hf O O Hf O O Hf O O O O O Hf O O Hf O Hf O Hf O O O O Hf O O O Hf O O O O Hf Nb O O O O O Zr O Nb O O O O O O Zr O O Nb O O Nb O Zr Zr O", "tags": "01110100000101101000111101010101000000001111011110100011100101011101100111221122212122111222121122112212222111121121112212121211122222121122112111111111111111111111111111", "positions_angstrom": [[0.079, 10.281, 7.435], [9.495, 4.886, 11.858], [7.006, 5.879, 10.325], [0.991, 3.402, 9.554], [1.404, 2.57, 7.231], [6.512, 3.248, 8.87], [5.028, 10.358, 6.799], [2.867, 2.865, 5.121], [10.083, 4.404, 7.455], [9.795, 4.608, 5.843], [2.537, 8.238, 8.203], [7.178, 2.046, 9.804], [1.362, 2.436, 5.61], [0.92, 7.992, 10.271], [4.892, 0.609, 10.765], [9.0, 10.304, 5.276], [7.527, 7.198, 9.542], [5.268, 10.115, 8.378], [1.043, 3.939, 8.031], [8.203, 4.44, 5.492], [9.15, 9.157, 9.247], [5.608, 6.201, 11.117], [0.649, 1.563, 11.709], [1.004, 7.834, 12.892], [4.459, 1.349, 6.496], [8.475, 8.252, 11.817], [0.972, 0.906, 5.219], [4.442, 8.381, 10.214], [0.024, 10.211, 5.797], [1.541, 8.063, 15.418], [4.045, 9.175, 6.266], [5.816, 1.97, 10.771], [6.815, 3.069, 7.275], [0.403, 8.743, 5.276], [2.076, 5.134, 7.636], [9.358, 0.05, 8.487], [3.682, 5.298, 7.858], [0.218, 3.483, 5.082], [10.279, 6.094, 5.393], [7.656, 1.917, 5.156], [4.207, 6.788, 10.563], [1.543, 6.2, 18.046], [9.517, 3.426, 11.144], [7.472, 9.524, 15.123], [0.621, 7.326, 6.016], [3.877, 5.722, 9.381], [6.174, 2.385, 12.291], [5.294, 9.749, 9.953], [6.841, 9.582, 10.343], [2.228, 7.192, 5.806], [1.29, 6.992, 11.599], [4.264, 2.882, 5.967], [7.805, 0.562, 6.021], [8.265, 0.832, 7.566], [0.048, 2.369, 10.45], [5.077, 3.039, 9.723], [6.916, 4.779, 9.152], [6.435, 10.212, 6.017], [4.238, 3.925, 7.224], [1.401, 8.914, 14.064], [4.31, 6.599, 7.104], [9.456, 5.691, 18.284], [3.308, 7.849, 6.814], [6.902, 2.581, 13.783], [1.061, 8.076, 8.736], [9.908, 1.214, 9.479], [7.058, 3.302, 5.704], [8.052, 8.518, 10.316], [2.88, 6.683, 11.483], [5.545, 3.432, 5.087], [0.199, 7.421, 7.601], [9.432, 4.935, 13.454], [9.852, 7.26, 20.34], [4.21, 5.428, 18.402], [4.274, 3.696, 22.392], [0.392, 3.699, 23.866], [5.926, 8.879, 19.78], [3.165, 0.139, 18.643], [5.69, 5.451, 21.909], [3.16, 5.446, 22.104], [2.834, 0.195, 23.914], [9.796, 0.146, 20.287], [6.938, 1.945, 23.492], [0.463, 5.628, 19.77], [8.411, 5.446, 22.104], [6.939, 8.945, 23.492], [7.126, 1.355, 17.764], [4.5, 0.194, 20.252], [6.967, 5.137, 18.023], [8.083, 7.195, 23.916], [5.643, 3.699, 23.864], [5.687, 1.949, 21.906], [6.348, 0.104, 16.393], [1.689, 8.944, 23.494], [7.061, 3.475, 19.806], [9.798, 3.793, 20.167], [1.689, 5.445, 23.494], [4.276, 7.196, 22.393], [8.767, 3.699, 16.336], [4.491, 8.931, 18.381], [1.689, 1.945, 23.492], [0.393, 0.199, 23.865], [8.509, 2.486, 13.821], [9.526, 3.696, 22.392], [9.525, 7.198, 22.392], [0.392, 7.201, 23.868], [0.438, 1.95, 21.908], [4.2, 5.561, 14.211], [1.78, 0.209, 20.09], [8.602, 0.075, 18.655], [5.797, 5.325, 19.702], [3.161, 8.945, 22.104], [6.97, 7.162, 19.557], [7.731, 7.012, 17.596], [8.084, 0.195, 23.914], [6.185, 6.72, 16.209], [4.256, 0.404, 14.041], [0.359, 2.266, 14.82], [2.834, 7.193, 23.916], [3.16, 1.948, 22.103], [7.09, 0.108, 20.04], [8.41, 8.947, 22.104], [3.281, 3.5, 18.352], [2.835, 3.695, 23.918], [1.886, 7.244, 20.259], [9.524, 0.197, 22.391], [8.323, 0.17, 12.741], [5.898, 1.832, 19.753], [4.535, 3.589, 20.181], [4.274, 0.197, 22.391], [5.642, 0.2, 23.865], [0.44, 5.451, 21.909], [8.411, 1.947, 22.102], [5.642, 7.199, 23.867], [0.598, 8.913, 19.819], [0.439, 8.949, 21.908], [4.435, 10.425, 15.944], [1.74, 3.855, 19.607], [6.939, 5.445, 23.494], [5.689, 8.949, 21.909], [4.593, 7.171, 20.3], [3.045, 3.797, 16.346], [8.085, 3.695, 23.916], [0.657, 2.006, 19.732], [7.363, 9.19, 13.292], [6.719, 7.193, 13.522], [8.966, 7.239, 16.093], [4.534, 1.829, 18.247], [9.631, 1.876, 18.398], [3.64, 2.29, 13.813], [10.05, 1.11, 13.341], [9.782, 8.959, 18.226], [3.094, 3.96, 14.503], [0.471, 5.233, 15.839], [1.992, 8.95, 18.236], [6.554, 4.105, 14.29], [0.281, 5.768, 11.338], [7.099, 9.168, 17.82], [5.625, 9.758, 13.048], [8.548, 3.799, 18.377], [0.161, 9.937, 14.148], [2.015, 1.798, 18.176], [10.005, 3.917, 14.976], [1.575, 4.308, 13.697], [8.06, 5.463, 11.429], [6.011, 5.918, 14.585], [6.199, 1.468, 14.752], [3.19, 7.268, 18.752], [0.333, 7.058, 16.613], [2.733, 9.74, 13.655]]}, "structure_after_r2SCAN": {"cell_angstrom": [10.5, 10.5, 29.0], "elements": "O Si Si O O Si Si O O Si O O Si O O O O O Si O O O O O O O O O Si O O Si O O O Si Si O O O Si O O O Si O O Si O O Si Si Si O Si O O O O Si O O Si Si Si O Si Si O O O O O O Hf O Hf Hf O O O O Hf Hf O Hf O O O O O O Hf Hf O O Hf Hf O O Hf O O Hf Hf O O O O Hf Hf O O Hf O O Hf O O O O O Hf O O Hf O Hf O Hf O O O O Hf O O O Hf O O O O Hf Nb O O O O O Zr O Nb O O O O O O Zr O O Nb O O Nb O Zr Zr O", "tags": "01110100000101101000111101010101000000001111011110100011100101011101100111221122212122111222121122112212222111121121112212121211122222121122112111111111111111111111111111", "positions_angstrom": [[0.079, 10.281, 7.435], [9.632, 4.809, 11.912], [7.173, 5.814, 10.336], [1.032, 3.395, 9.542], [1.404, 2.57, 7.231], [6.599, 3.196, 8.899], [5.028, 10.358, 6.799], [2.867, 2.865, 5.121], [10.083, 4.404, 7.455], [9.795, 4.608, 5.843], [2.537, 8.238, 8.203], [7.281, 1.972, 9.779], [1.362, 2.436, 5.61], [1.007, 7.863, 10.289], [5.05, 0.537, 10.788], [9.0, 10.304, 5.276], [7.741, 7.097, 9.522], [5.268, 10.115, 8.378], [1.043, 3.939, 8.031], [8.203, 4.44, 5.492], [9.284, 9.137, 9.251], [5.752, 6.17, 11.064], [0.8, 1.432, 11.602], [1.173, 7.769, 12.899], [4.459, 1.349, 6.496], [8.618, 8.166, 11.784], [0.972, 0.906, 5.219], [4.54, 8.328, 10.187], [0.024, 10.211, 5.797], [1.746, 7.999, 15.417], [4.045, 9.175, 6.266], [5.965, 1.901, 10.816], [6.815, 3.069, 7.275], [0.403, 8.743, 5.276], [2.076, 5.134, 7.636], [9.358, 0.05, 8.487], [3.682, 5.298, 7.858], [0.218, 3.483, 5.082], [10.279, 6.094, 5.393], [7.656, 1.917, 5.156], [4.327, 6.735, 10.556], [1.934, 5.897, 17.999], [9.639, 3.342, 11.206], [7.769, 9.461, 15.124], [0.621, 7.326, 6.016], [3.951, 5.676, 9.374], [6.401, 2.282, 12.313], [5.394, 9.694, 9.937], [6.954, 9.474, 10.224], [2.228, 7.192, 5.806], [1.424, 6.896, 11.628], [4.264, 2.882, 5.967], [7.805, 0.562, 6.021], [8.265, 0.832, 7.566], [0.136, 2.315, 10.44], [5.2, 2.998, 9.798], [7.065, 4.706, 9.17], [6.435, 10.212, 6.017], [4.238, 3.925, 7.224], [1.548, 8.848, 14.079], [4.31, 6.599, 7.104], [9.868, 5.352, 18.269], [3.308, 7.849, 6.814], [7.126, 2.445, 13.822], [1.067, 8.036, 8.762], [9.926, 1.233, 9.438], [7.058, 3.302, 5.704], [8.188, 8.443, 10.299], [3.02, 6.616, 11.494], [5.545, 3.432, 5.087], [0.199, 7.421, 7.601], [9.62, 4.86, 13.5], [10.313, 6.91, 20.28], [4.631, 5.067, 18.352], [4.741, 3.333, 22.336], [0.86, 3.336, 23.81], [6.352, 8.568, 19.733], [3.603, -0.233, 18.557], [6.157, 5.088, 21.853], [3.627, 5.083, 22.048], [3.301, -0.168, 23.858], [10.248, -0.238, 20.203], [7.405, 1.582, 23.436], [0.905, 5.264, 19.716], [8.878, 5.083, 22.048], [7.406, 8.582, 23.436], [7.595, 1.12, 17.767], [4.961, -0.154, 20.17], [7.382, 4.821, 17.974], [8.55, 6.831, 23.86], [6.11, 3.336, 23.808], [6.154, 1.586, 21.85], [6.63, -0.051, 16.462], [2.156, 8.58, 23.437], [7.504, 3.163, 19.789], [10.258, 3.426, 20.104], [2.156, 5.082, 23.438], [4.743, 6.833, 22.337], [9.198, 3.464, 16.318], [4.912, 8.569, 18.321], [2.156, 1.582, 23.436], [0.86, -0.164, 23.809], [8.73, 2.344, 13.812], [9.993, 3.333, 22.336], [9.992, 6.834, 22.336], [0.859, 6.837, 23.812], [0.905, 1.587, 21.852], [4.468, 5.438, 14.28], [2.236, -0.157, 20.013], [9.04, -0.265, 18.586], [6.224, 4.991, 19.657], [3.628, 8.582, 22.048], [7.415, 6.859, 19.523], [8.139, 6.701, 17.584], [8.551, -0.168, 23.858], [6.516, 6.511, 16.249], [4.459, 0.273, 14.132], [0.677, 2.152, 14.661], [3.301, 6.83, 23.86], [3.627, 1.585, 22.047], [7.559, -0.219, 19.994], [8.878, 8.584, 22.048], [3.726, 3.134, 18.29], [3.302, 3.332, 23.861], [2.352, 6.887, 20.221], [9.992, -0.166, 22.335], [8.473, 0.07, 12.653], [6.354, 1.506, 19.717], [4.983, 3.219, 20.106], [4.741, -0.166, 22.335], [6.109, -0.163, 23.809], [0.907, 5.087, 21.853], [8.878, 1.584, 22.046], [6.109, 6.836, 23.811], [1.047, 8.543, 19.782], [0.906, 8.586, 21.852], [4.69, 10.222, 16.002], [2.196, 3.499, 19.537], [7.406, 5.082, 23.437], [6.156, 8.586, 21.853], [5.049, 6.813, 20.234], [3.329, 3.535, 16.321], [8.552, 3.332, 23.86], [1.114, 1.647, 19.669], [7.551, 9.11, 13.314], [6.922, 7.129, 13.55], [9.337, 6.91, 16.053], [5.025, 1.454, 18.14], [10.092, 1.52, 18.339], [3.94, 2.176, 13.788], [10.234, 1.009, 13.29], [10.189, 8.535, 18.146], [3.358, 3.823, 14.493], [0.872, 5.097, 15.795], [2.393, 8.575, 18.163], [6.801, 3.972, 14.315], [0.421, 5.67, 11.363], [7.482, 8.919, 17.765], [5.8, 9.668, 13.075], [8.97, 3.465, 18.358], [0.264, 9.821, 14.136], [2.475, 1.441, 18.115], [10.371, 3.831, 14.954], [1.874, 4.2, 13.618], [8.193, 5.377, 11.462], [6.287, 5.793, 14.606], [6.424, 1.337, 14.806], [3.626, 6.9, 18.701], [0.689, 6.938, 16.704], [2.86, 9.722, 13.695]]}, "run_times": ["melt and quench of 2 cells with the learned potential PET-MAD, 64 runs (170 atoms): 2,002 to 7,638 s each on 4 vCPUs (AMD EPYC, Intel Xeon).", "r²SCAN relaxation, 128 runs (170 atoms): 120 to 1,322 s each on 16 vCPUs (AMD EPYC, Intel Xeon).", "HSE06 single point, 4 runs (170 atoms): 693 to 792 s each on 16 vCPUs (AMD EPYC)."]}